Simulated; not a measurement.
{"formula": "TiS2", "space_group": "P6_3mc", "property": "Seebeck coefficient against doping and temperature", "of": {"carriers": "holes"}, "method": {"name": "Boltzmann equation at a constant relaxation time, on HSE06's bands with spin–orbit coupling, as our own script fitted them to its levels and r²SCAN's", "program": "The DFT code and BoltzTraP2 26.3.1", "known_error": "In our tests on 16 doped crystals with gaps under 1 eV in r²SCAN, it missed 66 measured coefficients by 20 μV/K in the median, and nine in ten by under 70. Our checks add no k-points between the lines that a note describes, so a value can occasionally be off by several times what they show, above all where many bands cross near an edge, as in a supercell."}, "notes": ["Each mass is that of one parabolic band with as many holes and the same conductivity or Seebeck coefficient. Those are of the holes alone, and count the undoped crystal's own among them.", "While one sign of carrier conducts, the coefficient depends on how the relaxation time changes with energy, and not on its length. The second set of values has scattering in proportion to the density of states, which in doped crystals missed measurements by more, nearly always falling short, and sometimes had the wrong sign.", "Doping only moves the Fermi level in the static crystal's bands, which is crude at 10²¹ per cm³. Phonon drag and polarons are left out, and whether the crystal can be so doped or so heated isn't calculated."], "caution": "Some of these results are doubtful; see the notes after them.", "structure": {"cell": {"a": 3.411, "c": 11.697}, "sites": [["Ti", "2b", "1/3", "2/3", 0], ["S", "2a", 0, 0, 0.1205], ["S", "2b", "1/3", "2/3", 0.3801]], "relaxed_in": "r²SCAN+rVV10", "starting_structure": "a calculated one from the Open Quantum Materials Database"}, "values": {"net_doping_per_cm3": [1e+18, 1e+19, 1e+20, 1e+21], "seebeck_coefficient_microvolt_per_K": {"300 K": [419, 236, 108, 30], "600 K": [514, 353, 179, 63], "900 K": [180, 349, 231, 93]}, "seebeck_coefficient_with_scattering_by_density_of_states_microvolt_per_K": {"300 K": [336, 151, 51, null], "600 K": [446, 259, 104, 9], "900 K": [361, 311, 150, 32]}, "seebeck_coefficient_by_axis_microvolt_per_K": {"a": {"300 K": [419, 236, 108, 24], "600 K": [513, 352, 177, 54], "900 K": [171, 344, 226, 84]}, "c": {"300 K": [412, 226, 82, null], "600 K": [557, 377, null, null], "900 K": [null, null, null, null]}}, "conductivity_over_relaxation_time_1e18_per_ohm_m_s": {"300 K": [0.096, 0.92, 8.3, 54], "600 K": [0.088, 0.82, 7.7, 54], "900 K": [0.44, 0.87, 7.0, 52]}, "conductivity_over_relaxation_time_by_axis_1e18_per_ohm_m_s": {"a": {"300 K": [0.14, 1.4, 12, 76], "600 K": [0.13, 1.2, 11, 74], "900 K": [0.64, 1.3, 10, 71]}, "c": {"300 K": [0.0072, 0.069, 0.52, null], "600 K": [0.0063, 0.059, null, null], "900 K": [null, null, null, null]}}, "undoped_seebeck_coefficient_microvolt_per_K": {"600 K": 207, "900 K": 129}, "undoped_seebeck_coefficient_with_scattering_by_density_of_states_microvolt_per_K": {"600 K": 541, "900 K": 362}, "undoped_seebeck_coefficient_by_axis_microvolt_per_K": {"a": {"600 K": 201, "900 K": 120}, "c": {"600 K": 529, "900 K": null}}, "undoped_conductivity_over_relaxation_time_1e18_per_ohm_m_s": {"600 K": 0.026, "900 K": 0.41}, "undoped_conductivity_over_relaxation_time_by_axis_1e18_per_ohm_m_s": {"a": {"600 K": 0.039, "900 K": 0.61}, "c": {"600 K": 0.0015, "900 K": null}}, "undoped_carriers_of_each_sign_per_cm3": {"600 K": 2.2e+17, "900 K": 3.9e+18}, "fermi_level_below_the_valence_band_top_eV": {"300 K": [-0.06, 0.01, 0.12, 0.37], "600 K": [-0.18, -0.06, 0.09, 0.36], "900 K": [-0.22, -0.15, 0.04, 0.34]}, "conductivity_mass_in_electron_masses": {"300 K": [0.29, 0.31, 0.34, 0.52], "600 K": [0.34, 0.34, 0.37, 0.53], "900 K": [0.38, 0.39, 0.4, 0.54]}, "seebeck_mass_in_electron_masses": {"300 K": [0.56, 0.6, 0.85, 1.0], "600 K": [0.76, 0.78, 0.86, 1.1], "900 K": [0.86, 0.87, 0.9, 1.1]}, "highest_power_factor_over_relaxation_time_1e10_W_per_m_K2_s": {"300 K": 9.7, "600 K": 26, "900 K": 46}, "doping_at_that_power_factor_per_cm3": {"300 K": 1e+20, "600 K": 2e+20, "900 K": 4e+20}, "seebeck_coefficient_at_that_power_factor_microvolt_per_K": {"300 K": 99, "600 K": 136, "900 K": 137}, "with_a_coefficient_of_at_least_100_microvolt_per_K": {"highest_power_factor_over_relaxation_time_1e10_W_per_m_K2_s": {"300 K": 9.7}, "doping_at_that_power_factor_per_cm3": {"300 K": 1e+20}, "seebeck_coefficient_at_that_power_factor_microvolt_per_K": {"300 K": 101}}, "gap_of_these_bands_eV": 0.68}, "ground_state": {"method": "r²SCAN+rVV10", "program": "dft", "energy_above_hull_meV_per_atom": 6, "magnetic_order": "none"}, "notes_on_the_results": {"notes": ["The bands are r²SCAN's, corrected by a fit to HSE06's own levels at 60 k-points. Near the edges the fit misses a point that is left out of it by about 4 meV, on average.", "The bands have a gap of 0.68 eV, against a gap of 0.20 eV in r²SCAN with spin–orbit coupling.", "Within 0.3 eV of their top, the valence bands have maxima at Γ (one valley), at A (one valley, in one spin–orbit branch, 0.07 eV lower), at Γ (one valley, 0.07 eV lower) and at A (one valley, in one spin–orbit branch, 0.15 eV lower). Valleys with a barrier of under 15 meV between them count as one. Where the coupling parts the spins, a valley that is named for a point may lie beside it. Where two bands cross, the interpolation can make the crossing look like a valley.", "The sums count the calculated bands' states within 1.2 eV of the band edges, with BoltzTraP2's limit on the Fermi function's argument (fd._FD_XMAX) set to 60. For the second set, our script finds the mean squared velocity at each energy in bins of 0.005 meV, on up to eight randomly shifted k-meshes.", "BoltzTraP2 interpolated the bands from 213 k-points that symmetry leaves distinct, and misses further points near the edges by about 3 meV. The crystal's lattice planes lie up to 11.7 Å apart, so each k-point near a band edge was put on a line of 16 across the zone, at right angles to those planes. As a check, the sums were repeated with lines of half as many, and with a Fourier series that is smoother from one line to the next, each time with other random shifts. That changes the given tables of Seebeck coefficients and conductivities by 5% or less, with a coefficient's size taken as at least 86 μV/K and at most 500. Any that it changes by over 5%, or doesn't give, is null, as is an axis's coefficient wherever its conductivity is. So is any mass or power factor that rests on one, or itself changes by over 10%, or whose best doping isn't settled.", "The undoped crystal's own electrons and holes change the coefficient by 10 μV/K or more up to 10¹⁸ per cm³ at 600 K and up to 10¹⁹ at 900 K, and the second set's often at heavier doping and lower temperature too. Those values hang on the gap, and on giving electrons and holes the same relaxation time.", "The undoped values hang on the gap, and the coefficient above all on the assumption that electrons and holes have the same relaxation time. At 300 K so few carriers cross the gap that they aren't given.", "The values without an axis are for grains of all orientations side by side. It can conduct under 5% as well along c as it does at best, so the coefficient there is of little use, and a few carriers of the other sign can set it.", "The highest power factor is sought among the dopings of 10¹⁷ to 10²¹ per cm³ that give the coefficient the carriers' own sign, and leave the Fermi level within 0.5 eV of the gap. At 300 K its coefficient is under 100 μV/K in size, so the carriers' own conduction of heat would leave a poor thermoelectric.", "The remaining notes are on the crystal's structure and ground state.", "The crystal lies 6 meV per atom above another structure of this formula, one from the Materials Project in space group P-3m1.", "In r²SCAN+rVV10, a gap as narrow as this crystal's is often half the real one, or less."]}, "run_times": {"this_property": ["r²SCAN single point, 2 runs (6 atoms): 6 s (98 k-points) and 10 s (484 k-points) on 4 vCPUs (AMD EPYC).", "r²SCAN single point with band energies, 2 runs (6 atoms, 243 k-points): 7 s (bands at 16 k-points) and 13 s (bands at 109 k-points) on 4 vCPUs (AMD EPYC).", "r²SCAN+SOC single point with band energies, 2 runs (6 atoms, 243 k-points): 7 s (bands at 48 k-points) and 18 s (bands at 93 k-points) on 16 vCPUs.", "r²SCAN+SOC single point with band energies, 3 runs (6 atoms, 243 k-points): from 13 s (bands at 15 k-points) to 31 s (bands at 14 k-points) on 4 vCPUs (Intel Xeon), summing to 59 s.", "Gaussian-process model of a hybrid's correction to the bands, 3 runs: 1 to 2 s each on 4 vCPUs (AMD EPYC), summing to 4 s.", "HSE06+SOC single point with band energies, 2 runs (6 atoms, 72 k-points, light settings): 2.2 min (bands at 26 k-points) and 2.2 min (bands at 20 k-points) on 16 vCPUs (Intel Xeon).", "r²SCAN+SOC single point with band energies (6 atoms, 243 k-points, bands at 97 k-points): 27 s on 16 vCPUs (Intel Xeon).", "BoltzTraP2, band interpolation and Boltzmann transport, 3 runs (6 atoms, 20 bands): from 26 s (213 irreducible k-points) to 27 s (145 irreducible k-points) on 4 vCPUs (AMD EPYC), summing to 79 s.", "BoltzTraP2, band interpolation and search for valleys (6 atoms, 20 bands, 122 irreducible k-points): 5 s on 4 vCPUs (AMD EPYC).", "Together these used 96 vCPU-minutes."]}}